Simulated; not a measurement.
{"material": "amorphous Si₉₅B₅ oxynitride with 95% N", "nominal_atomic_percent": {"B": 2.14, "N": 54.38, "O": 2.86, "Si": 40.62}, "how_its_cells_were_made": "The learned potential PET-MAD-S 1.6 cooled 6 melts of about 102 atoms (starting temperature 3700 to 4400 K) at 100 to 340 K/ps, with its pressure corrected to DFT's, to 45% of their starting temperature, and then to 300 K in a few ps. VASP, in r²SCAN+rVV10 without spin, then relaxed each glass's atoms and volume at 0 K. Springs kept the hot anions from pairing. So fast a quench leaves more disorder than a real glass has, and the composition may really crystallise or unmix.", "cell": "Number 6 of 6. One cell's values scatter about the glass's.", "atoms_in_the_cell": {"B": 2, "N": 56, "O": 3, "Si": 42}, "structure": {"method": "A learned potential's quench, last relaxed in r²SCAN+rVV10 by our DFT code.", "cubic_cell_side_angstrom": 10.433, "positions_angstrom": {"B": [[6.74, 3.36, 2.26], [0.97, 5.6, 7.18]], "N": [[3.63, 7.47, 7.58], [6.79, 8.68, 0.36], [5.04, 5.61, 6.42], [8.92, 8.12, 9.25], [4.25, 8.97, 9.69], [2.34, 1.06, 5.46], [9.13, 4.36, 2.81], [7.32, 2.51, 3.5], [4.66, 0.29, 6.95], [5.2, 0.42, 1.2], [8.58, 9.34, 3.23], [5.76, 1.85, 9.14], [0.1, 6.57, 0.68], [10.09, 2.48, 4.91], [7.88, 4.28, 5.5], [7.21, 9.67, 7.82], [1.93, 5.39, 3.45], [9.51, 1.43, 1.8], [7.2, 0.27, 5.55], [2.31, 4.97, 7.19], [6.11, 7.07, 8.7], [9.57, 2.93, 10.24], [5.16, 1.21, 3.98], [0.11, 5.51, 5.97], [4.67, 6.62, 3.61], [0.05, 0.28, 9.72], [7.84, 0.47, 10.25], [3.77, 4.57, 1.83], [6.53, 4.79, 2.57], [5.9, 2.65, 6.21], [1.16, 3.51, 1.51], [0.91, 2.07, 7.8], [9.16, 8.45, 6.14], [0.81, 0.17, 3.5], [8.26, 6.18, 7.35], [0.4, 6.46, 8.18], [2.36, 6.98, 5.25], [1.56, 8.36, 9.58], [2.14, 7.93, 2.53], [5.99, 8.88, 3.04], [3.47, 10.15, 3.35], [3.51, 2.37, 7.71], [9.5, 3.6, 7.55], [9.69, 0.55, 6.99], [2.35, 10.31, 0.94], [0.06, 9.12, 1.5], [5.0, 6.43, 0.72], [6.61, 4.29, 8.28], [6.47, 2.92, 0.87], [4.19, 4.19, 9.5], [10.25, 7.15, 3.72], [2.15, 10.13, 7.9], [2.5, 2.56, 3.59], [5.73, 8.25, 5.91], [8.15, 7.04, 1.72], [7.54, 6.91, 4.16]], "O": [[2.54, 6.09, 10.1], [8.14, 5.61, 10.01], [1.52, 3.93, 9.32]], "Si": [[7.4, 8.56, 2.08], [3.91, 10.13, 0.41], [5.29, 7.16, 7.2], [8.91, 8.01, 4.42], [10.05, 2.22, 6.65], [1.13, 6.75, 9.76], [9.38, 7.44, 7.66], [9.31, 1.26, 0.11], [10.03, 3.21, 1.54], [2.05, 9.69, 2.62], [8.66, 3.38, 4.17], [7.69, 9.35, 9.45], [2.88, 3.8, 8.38], [9.82, 10.36, 2.59], [0.91, 6.13, 4.62], [8.91, 6.91, 0.19], [8.42, 10.0, 6.57], [0.59, 0.44, 8.12], [7.96, 5.73, 2.85], [7.27, 5.8, 8.66], [9.04, 4.9, 6.56], [5.07, 5.6, 2.28], [6.38, 1.3, 0.21], [5.14, 1.83, 7.55], [2.3, 3.95, 2.57], [0.99, 9.6, 0.14], [0.49, 7.52, 2.13], [6.02, 9.82, 6.54], [5.09, 10.31, 2.89], [6.51, 1.71, 4.81], [2.99, 0.88, 6.98], [3.76, 5.29, 0.27], [1.14, 1.67, 4.33], [3.27, 6.16, 6.46], [3.48, 1.27, 4.16], [5.49, 7.74, 10.17], [5.94, 7.63, 4.29], [6.29, 4.28, 6.5], [2.91, 8.68, 8.54], [2.95, 6.82, 3.63], [0.13, 3.23, 8.89], [5.78, 3.5, 9.61]]}}, "density": {"method": "The volume that VASP's r²SCAN+rVV10 gave after the learned potential's quench.", "known_error": "It was 4% from the measured density (root mean square) in 45 oxide glasses and dense films.", "g_per_cm3": 2.97}, "thermal_conductivity": {"method": "Calculated by the harmonic theory of Allen and Feldman, in r²SCAN+rVV10 without spin, by our plane-wave PAW DFT code. That relaxed the cell's atoms again at its volume, to 0.003 eV/Å, and found its force constants by perturbation theory, at 500 eV and Γ. They were interpolated to 4×4×4 wavevectors, with the long-ranged forces of the Born charges. A mode's diffusivity sums its couplings to the others by the heat flux, and we gave that sum's delta function a Gaussian's standard deviation of 1.8 meV, which is four spacings of the lower half of the modes. The modes have Bose–Einstein statistics, and the structure is frozen at every temperature. Anharmonicity, the long free paths of sound waves, any electrons' heat and a film's interfaces are left out.", "known_error": "It usually reads low, and it failed its check on films. For about 55 bulk oxide glasses at room temperature, it gave a median 0.8 of the measured value, and 0.65 to 1.1 for eight in ten. About a quarter of those were measured as diffusivities, which we multiplied by our own heat capacities. For 19 oxide and nitride films the median was 0.8 too, but that range was 0.5 to 1.6, and it predicted the changes between one laboratory's films no better than assuming none. In–Zn and In–Ga–Zn oxides read 0.45 to 0.75, and no oxide of Hf or Zr could be checked. Other temperatures are nearly unchecked, and the cold values can be much lower still, as Si₃N₄'s was at 100 K.", "cautions": ["Some of these results are doubtful; see the notes after them."], "at_300_k_w_per_m_k": 1.44, "along_x_y_and_z_at_300_k_w_per_m_k": [1.52, 1.34, 1.47], "by_temperature_w_per_m_k": {"100 K": 0.517, "150 K": 0.85, "200 K": 1.11, "250 K": 1.3, "300 K": 1.44, "400 K": 1.64, "500 K": 1.76, "600 K": 1.83}, "notes_on_the_results": {"cautions": ["In this cell, halving or doubling the Gaussian changes the value at 100 K by 21%."]}}, "dielectric_response": {"method": "Perturbation theory in r²SCAN+rVV10 by our DFT code, on a shifted 2×2×2 mesh, with the ions' part from the harmonic modes at Γ. One soft mode can dominate that part in a cell.", "known_error": "These weren't themselves checked against measurements. In 356 oxide cells both constants were a median 2% above those of a method in VASP, whose static constant erred by about 25% against measured oxides. That one was 1.6 to 1.8 times too high for five of nine films with much La or Zr, and only 0.4 to 0.6 of the four highest measured constants, those of Nb₂O₅, SrTa₂O₆, LaLuO₃ and a bismuth borate.", "electronic_dielectric_constant": 4.06, "static_dielectric_constant": 8.09, "mean_born_charges_e": {"B": 2.3, "N": -2.44, "O": -1.99, "Si": 3.28}}, "notes_on_the_results": {"remarks": ["1 of the 6 melts showed Bragg peaks at first, and ended amorphous only when cooled again, faster."]}, "run_times": ["r²SCAN+rVV10 relaxation, perturbation theory with a field and Allen–Feldman sums in our DFT code (103 atoms): 341 s on 16 vCPUs (AMD EPYC)."]}